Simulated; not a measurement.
{"material": "amorphous Si₅₀Sr₃₂Zr₁₈ oxynitride with 35% N", "family": "silicate glasses and oxynitrides", "design": {"base": "Si", "second": "Sr", "second_percent": 32, "third": "Zr", "third_percent": 18, "fourth": null, "fourth_percent": 0, "nitrogen": 35}, "nominal_atomic_percent": {"N": 20.6, "O": 38.25, "Si": 20.58, "Sr": 13.17, "Zr": 7.41}, "method": "One cell of this glass, which learned potentials quenched from the melt and DFT then relaxed. One cell's values scatter about the glass's. Springs kept the hot anions from pairing. So fast a quench leaves more disorder than a real glass has, and the composition may really crystallise or unmix. VASP then calculated the cells in r²SCAN+rVV10 at one k-point, without spin. A cell counts as relaxed if no force is over 0.15 eV/Å. A learned potential proposes how the ions follow a strain or a field, and directions in which it slides are pinned. That can leave one cell's modulus a fifth too high. The moduli are Voigt's averages, an upper bound. Neighbours are counted within 1.32 times the cation's usual distance to its three nearest anions, and their means are over the cations. The mean bond length averages each kind of bond's median. The formation energy is from the elements' crystals and molecules, whose runs had their own cutoff and k-meshes, with no correction. The electrons' responses are plain r²SCAN's. The spectrum is of independent electrons on a finer mesh, with the empty bands raised by HSE06's shift. Tauc's line is fitted where α is 30,000 to 200,000 per cm, and no gap is given where it ends well below the cells' lowest transitions. The index is at 633 nm, from ε∞ in a finite field, with that spectrum's dispersion.", "check_against_measurements": {"summary": "Against measurements on dense films and bulk glasses of oxides and oxynitrides, this method's mean error, and its root-mean-square error in a change, were: density 1% low and 5% (45 cases); Young's modulus 18% low and 21% (29 cases); index 1% high and 3% (34 cases); dielectric constant κ 3% low and 37% (76 cases); Tauc gap 13% low and 23% (31 cases, and 1 with no value). Over amorphous materials of all sorts, they were 1% high and 2% for 50 bond lengths, and 1% high and 13% for 53 coordination numbers. No formation energy or thermal conductivity was compared.", "properties": {"density": {"bar": "met", "least_change_taken_as_resolved": "12%"}, "Young's modulus": {"bar": "missed, with an error in a change of 21% (23% among films), against a bar of 11% and 64% for predicting no change", "least_change_taken_as_resolved": "26%"}, "refractive index": {"bar": "missed, with an error in a change of 4.1% among films, against a bar of 3.5% and 19% for predicting no change", "least_change_taken_as_resolved": "7%"}, "dielectric constant κ": {"bar": "missed, with an error in a change of 37% (45% among films), against a bar of 15% and 90% for predicting no change", "least_change_taken_as_resolved": "45%"}, "Tauc gap": {"bar": "missed, with an error in a change of 23%, against a bar of 9% and 39% for predicting no change", "least_change_taken_as_resolved": "26%"}, "mean bond length": {"bar": "missed, with an error in a change of 2.7% among films, against a bar of 2% and 22% for predicting no change", "least_change_taken_as_resolved": "4%"}, "mean coordination number": {"bar": "missed, with an error in a change of 13% (15% among films), against a bar of 10% and 69% for predicting no change", "least_change_taken_as_resolved": "17%"}}}, "atoms_in_the_cell": {"N": 20, "O": 37, "Si": 20, "Sr": 13, "Zr": 7}, "density_g_per_cm3": 3.874, "youngs_modulus_gpa": 88.333, "mean_coordination": 5.35, "mean_bond_length_angstrom": 2.217, "formation_energy_ev_per_atom": -2.519, "static_dielectric_constant": 12.021, "refractive_index": 1.89, "tauc_gap_ev": 4.345, "bulk_modulus_gpa": 71.92, "shear_modulus_gpa": 34.098, "electronic_dielectric_constant": 3.456, "hse06_gap_between_levels_at_gamma_ev": 4.071, "failures": [], "structure_from_the_learned_potential": {"cubic_cell_side_angstrom": 11.128, "positions_angstrom": {"N": [[2.366, 2.628, 4.097], [3.223, 0.631, 0.388], [10.869, 10.867, 9.703], [5.349, 5.081, 7.565], [10.042, 2.23, 8.688], [6.455, 3.365, 3.997], [10.942, 7.368, 3.44], [4.38, 3.998, 1.811], [2.844, 0.006, 5.127], [5.892, 7.808, 6.89], [1.894, 9.133, 6.408], [4.49, 1.547, 3.157], [5.421, 4.235, 10.148], [5.861, 10.51, 0.546], [10.801, 10.251, 1.364], [8.682, 8.88, 2.644], [10.606, 2.007, 3.668], [7.706, 0.685, 2.9], [0.439, 0.509, 6.952], [6.364, 9.024, 9.363]], "O": [[4.301, 9.969, 7.923], [3.339, 6.805, 6.776], [8.33, 9.633, 0.12], [1.71, 1.493, 9.045], [10.117, 5.101, 1.396], [0.933, 6.586, 6.056], [3.72, 9.392, 1.811], [7.366, 3.26, 8.326], [3.766, 9.336, 10.428], [6.711, 5.098, 1.375], [10.212, 6.162, 9.274], [0.746, 1.445, 0.383], [9.413, 1.17, 0.838], [4.12, 8.119, 4.377], [7.594, 5.716, 9.022], [7.604, 9.988, 7.193], [8.676, 3.63, 10.627], [9.119, 7.811, 5.237], [4.643, 1.864, 5.864], [10.42, 9.96, 4.391], [7.846, 1.47, 6.03], [4.294, 7.337, 9.033], [6.299, 2.565, 1.252], [7.616, 1.276, 9.912], [2.294, 6.67, 2.304], [2.562, 3.064, 10.904], [0.491, 4.42, 4.624], [8.555, 7.815, 8.085], [1.18, 3.695, 2.16], [6.361, 7.852, 0.707], [5.726, 10.497, 5.028], [1.262, 6.424, 10.793], [1.282, 4.791, 8.699], [1.248, 7.526, 8.472], [8.956, 4.833, 4.37], [10.295, 7.809, 0.561], [9.236, 5.472, 6.879]], "Si": [[4.666, 8.957, 9.111], [7.093, 8.621, 7.816], [9.524, 9.092, 1.213], [5.731, 4.075, 0.639], [1.846, 7.555, 6.919], [6.743, 9.175, 11.016], [0.768, 3.099, 3.677], [5.408, 2.963, 2.807], [2.151, 1.52, 10.617], [4.137, 10.375, 0.614], [10.662, 0.327, 0.153], [6.4, 4.543, 8.809], [4.816, 6.671, 7.572], [8.937, 6.232, 8.24], [8.526, 2.575, 9.42], [0.759, 6.157, 9.266], [9.745, 8.507, 3.886], [1.667, 10.78, 6.252], [0.09, 0.987, 8.571], [3.551, 1.531, 4.674]], "Sr": [[11.107, 3.69, 10.801], [9.878, 9.644, 6.863], [4.084, 6.763, 0.7], [1.215, 9.039, 10.511], [9.823, 2.782, 6.152], [6.127, 9.216, 2.986], [2.765, 5.514, 4.356], [8.572, 3.561, 2.433], [8.325, 6.223, 0.205], [3.316, 3.662, 8.561], [1.967, 9.025, 3.436], [6.949, 5.368, 5.417], [6.332, 0.733, 7.839]], "Zr": [[10.323, 6.026, 5.017], [0.373, 6.408, 1.694], [4.34, 9.376, 5.829], [9.746, 0.318, 3.031], [7.337, 0.835, 0.82], [6.56, 1.304, 4.632], [2.909, 2.521, 1.901]]}}, "structure_relaxed_by_dft": {"cubic_cell_side_angstrom": 11.124, "positions_angstrom": {"N": [[2.372, 2.626, 4.081], [3.247, 0.668, 0.388], [10.867, 10.859, 9.693], [5.329, 5.071, 7.578], [10.034, 2.221, 8.675], [6.454, 3.33, 4.001], [10.919, 7.36, 3.437], [4.401, 3.989, 1.816], [2.848, 11.119, 5.092], [5.884, 7.799, 6.906], [1.916, 9.119, 6.364], [4.492, 1.526, 3.14], [5.423, 4.228, 10.156], [5.86, 10.513, 0.553], [10.813, 10.243, 1.36], [8.685, 8.929, 2.664], [10.609, 2.023, 3.66], [7.721, 0.707, 2.893], [0.451, 0.493, 6.949], [6.348, 9.035, 9.361]], "O": [[4.275, 9.956, 7.91], [3.335, 6.815, 6.789], [8.327, 9.629, 0.127], [1.708, 1.5, 9.035], [10.106, 5.083, 1.393], [0.937, 6.577, 6.049], [3.709, 9.418, 1.823], [7.361, 3.261, 8.309], [3.757, 9.349, 10.433], [6.716, 5.111, 1.389], [10.202, 6.167, 9.288], [0.746, 1.445, 0.37], [9.413, 1.168, 0.838], [4.142, 8.064, 4.375], [7.581, 5.719, 9.024], [7.576, 9.995, 7.186], [8.658, 3.624, 10.616], [9.12, 7.824, 5.251], [4.633, 1.861, 5.865], [10.449, 9.965, 4.399], [7.869, 1.447, 6.028], [4.285, 7.329, 9.055], [6.321, 2.568, 1.259], [7.609, 1.269, 9.888], [2.303, 6.684, 2.3], [2.558, 3.08, 10.887], [0.514, 4.454, 4.588], [8.546, 7.827, 8.098], [1.188, 3.713, 2.143], [6.358, 7.853, 0.709], [5.702, 10.488, 5.015], [1.256, 6.424, 10.794], [1.281, 4.8, 8.685], [1.232, 7.542, 8.466], [8.961, 4.783, 4.41], [10.283, 7.795, 0.591], [9.234, 5.479, 6.89]], "Si": [[4.651, 8.957, 9.114], [7.079, 8.624, 7.818], [9.524, 9.094, 1.225], [5.744, 4.078, 0.648], [1.837, 7.557, 6.914], [6.735, 9.179, 11.011], [0.782, 3.115, 3.664], [5.412, 2.938, 2.802], [2.155, 1.526, 10.607], [4.137, 10.391, 0.618], [10.662, 0.32, 0.147], [6.393, 4.539, 8.814], [4.809, 6.666, 7.589], [8.926, 6.243, 8.249], [8.519, 2.572, 9.4], [0.754, 6.166, 9.263], [9.747, 8.516, 3.898], [1.67, 10.769, 6.217], [0.095, 0.984, 8.563], [3.558, 1.521, 4.657]], "Sr": [[11.092, 3.694, 10.782], [9.849, 9.676, 6.878], [4.09, 6.735, 0.686], [1.204, 9.02, 10.546], [9.826, 2.78, 6.147], [6.099, 9.196, 2.972], [2.8, 5.559, 4.367], [8.583, 3.548, 2.45], [8.324, 6.223, 0.212], [3.312, 3.645, 8.551], [1.953, 9.024, 3.424], [6.93, 5.278, 5.449], [6.299, 0.747, 7.831]], "Zr": [[10.31, 6.026, 5.03], [0.375, 6.384, 1.706], [4.329, 9.345, 5.826], [9.759, 0.323, 3.031], [7.341, 0.843, 0.798], [6.58, 1.277, 4.626], [2.916, 2.542, 1.891]]}}, "run_times": ["melt and quench on the learned potential PET-MAD-S 1.6 (with VASP's single points, to correct its pressure), 6 runs (97 to 98 atoms): 3,590 to 8,486 s each on 4 vCPUs (AMD EPYC, Intel Xeon).", "r²SCAN+rVV10 relaxation in VASP, 6 runs (97 to 98 atoms): 226 to 528 s each on 16 vCPUs (AMD EPYC, Intel Xeon).", "r²SCAN response to a field in VASP, 4 runs (97 to 98 atoms): 1,171 to 3,349 s each on 16 vCPUs (AMD EPYC).", "r²SCAN+rVV10 force constants in VASP, 4 runs (97 to 98 atoms): 349 to 572 s each on 16 vCPUs (AMD EPYC, Intel Xeon).", "r²SCAN+rVV10 elastic constants in VASP, 6 runs (97 to 98 atoms): 576 to 1,194 s each on 16 vCPUs (AMD EPYC, Intel Xeon).", "HSE06 levels in VASP, 4 runs (97 to 98 atoms): 124 to 338 s each on 16 vCPUs (AMD EPYC, Intel Xeon).", "r²SCAN optical spectrum in VASP, 4 runs (97 to 98 atoms): 462 to 1,026 s each on 16 vCPUs (AMD EPYC, Intel Xeon)."]}